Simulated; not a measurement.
{"formula": "Ru4PdGa5", "space_group": "P4/mmm", "property": "plasma frequency and Fermi velocity", "method": {"name": "r²SCAN", "program": "The DFT code and BoltzTraP2 26.3.1", "known_error": "In our tests on 28 metals, its plasma frequencies missed the measured ones by 13% in the median and were mostly too high, most of all in the magnets Fe and FeSn, at 1.7 and 2.6 times the measured."}, "notes": ["BoltzTraP2 interpolated the bands from 952 irreducible k-points. The sums over the Fermi surface are at 300 K, without spin–orbit coupling. The plasma frequency is Drude's, unscreened. All electrons are taken to have one mean free path λ, which isn't calculated. Correlations that make electrons heavier are left out.", "These are the figures of the magnetic order that is given, and can change much with that order."], "caution": "The crystal's structure or ground state is in some doubt; see the notes after the results.", "values": {"plasma_frequency_eV": 5.62, "rms_fermi_velocity_1e5_m_per_s": 5.09, "resistivity_times_mean_free_path_1e-16_ohm_m2": 9.78, "lowest_plasma_frequency_eV": 4.04, "highest_plasma_frequency_eV": 6.27, "resistivity_times_mean_free_path_along_best_axis_1e-16_ohm_m2": 7.66, "resistivity_times_mean_free_path_along_worst_axis_1e-16_ohm_m2": 21.9, "spin_polarisation_of_current_percent": -1}, "structure": {"cell": {"a": 3.022, "c": 14.947}, "sites": [["Ru", "2g", 0, 0, 0.2001], ["Ru", "2g", 0, 0, 0.4007], ["Pd", "1a", 0, 0, 0], ["Ga", "1d", 0.5, 0.5, 0.5], ["Ga", "2h", 0.5, 0.5, 0.1083], ["Ga", "2h", 0.5, 0.5, 0.3022]], "relaxed_in": "r²SCAN", "starting_structure": "a calculated one from the Alexandria database"}, "ground_state": {"method": "r²SCAN", "program": "dft", "energy_above_hull_meV_per_atom": 23, "magnetic_order": "ferromagnetic", "kind_of_order_is_decided_in_this_method": false}, "notes_on_the_results": {"notes": ["The plasma frequency is 6.27 eV in the ab plane and 4.04 along c, with a root mean square of 5.62.", "The resistivity times λ is 7.66 × 10⁻¹⁶ Ω m² in the ab plane and 21.9 along c, with a harmonic mean of 9.78.", "The mean plasma frequency is 3.95 eV for the majority spin and 4.00 eV for the minority spin, which add in squares. In these sums the two spins have 0.28 and 0.36 states per eV and atom, with root-mean-square velocities of 5.41 and 4.83 × 10⁵ m/s. With one relaxation time, the current's spin polarisation is 1%, in favour of the minority spin.", "The remaining notes are on the crystal's structure and ground state.", "The magnetic order is undecided, since the lowest states are too close to rank with confidence. DFT often gives a metal weak moments that the real one lacks, so this one's may not be real."]}, "run_times": {"this_property": ["r²SCAN single point with band energies, 8 runs (10 atoms, 676 k-points, spin-polarised): from 18 s (bands at 70 k-points) to 38 s (bands at 320 k-points) on 16 vCPUs (AMD EPYC), summing to 4.0 min.", "BoltzTraP2, band interpolation and Boltzmann transport, 4 runs (10 atoms, 20 bands): from 22 s (387 irreducible k-points) to 39 s (952 irreducible k-points) on 4 vCPUs (Intel Xeon), summing to 1.8 min.", "Together these used 71 vCPU-minutes."]}}